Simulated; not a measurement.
{"reaction": "Ge(OiPr)2 → GeH(OiPr) + Me2CO", "what": "β-Hydride elimination from OiPr in diisopropoxogermanium, in the gas", "ligands": {"OiPr": "isopropoxo"}, "about": "Each species is calculated as one uncharged molecule in vacuum, in its lowest form found, whatever its form in a real solid, liquid or vapour. Molecules are chosen to fill series, and some have never been made.", "series": ["β-Hydride elimination from OiPr in M(OiPr)2, in the gas", "β-Hydride elimination from X in GeX2, in the gas"], "method": {"program": "The DFT code, in Gaussian basis sets, with all electrons and scalar relativity (X2C).", "structures": "Shapes, conformers and spins were searched with the learned potential OrbMol-v2. The lowest few of each spin were then relaxed in PBE0-D3(BJ), which also gave the harmonic vibrations. That used x2c-TZVPPall on C and H, and the energies' basis on other atoms.", "energies": "Single points on those structures, each with a search for lower electronic states, in x2c-TZVPPall (quadruple zeta from K on) with added diffuse functions, and with no counterpoise correction. Open shells are unrestricted, and so is a singlet where that lowers it. Each species has the spin that is lowest in ωB97M-V, which is the main method. ωB97M(2) is a double hybrid.", "CCSD(T)": "On restricted Hartree–Fock orbitals, in x2c-TZVPPall, plus MP2's change on going to x2c-QZVPPall with added diffuse functions. Hf to Hg instead have cc-pwCVTZ-PP and cc-pwCVQZ-PP, with core potentials. The valence is correlated, with any shells just under it, and the rest is frozen. It isn't extrapolated to a complete basis.", "thermal_terms": "An ideal gas at 1 bar, of rigid rotors with PBE0-D3(BJ)'s unscaled harmonic vibrations. The entropy of modes under about 100 cm⁻¹ is damped by Grimme's formula. Only one conformer counts, so entropies and free energies of floppy molecules are rough. All the methods share these terms, and the spin–orbit shift.", "charges_and_bond_orders": "Intrinsic charges and spin populations come from the DFT code's own form of intrinsic atomic orbitals, and bond orders are Wiberg–Mayer indices in similar orbitals.", "spin_orbit_coupling": "Only degenerate radicals' first-order lowering is counted, from their PBE0 orbitals, or for a free atom from the DFT code's built-in PBE atom."}, "check_against_measurements": "This kind of step is unchecked, as the check had no such case. On 16 measured enthalpies of reductive elimination (of H2, CH4, SiH4 or a halogen, mostly from groups 13 and 14), ωB97M-V is off by a mean of 11 kJ/mol (3.7%), and passes the marks that were set beforehand.", "check_of_the_search": "Of 139 random reactions that were searched again, with 2.5 times the effort and other random starts, 0 of 263 species and 2 of 32 saddles came out over 4 kJ/mol lower. The largest fall in a barrier was 41 kJ/mol (13%). The reaction enthalpies moved by a mean of 0.1 kJ/mol (0.04%). That leaves out 1 whose repeat hadn't ended.", "products_less_reactants": {"enthalpy_at_298_K_kJ_per_mol": {"ωB97M-V": 155.0, "PBE0-D3(BJ)": 156.8, "r²SCAN-D4": 159.1, "ωB97M(2)": 160.4, "CCSD(T)": 159.3}, "agreement": "The 5 values agree on its sign. They span 5 kJ/mol, or 3% of ωB97M-V's.", "its_parts_kJ_per_mol": {"ωB97M-V electronic energy": 174.5, "spin–orbit shift": 0.0, "PBE0-D3(BJ) zero-point energy": -21.7, "heating to 298 K": 2.2}, "PBE0-D3(BJ)_entropy_at_298_K_J_per_mol_K": 181, "ωB97M-V_Gibbs_energy_at_1_bar_kJ_per_mol": {"298 K": 101, "500 K": 63, "700 K": 24}, "D3(BJ)_dispersion's_part_of_PBE0's_value_kJ_per_mol": 11.3}, "barrier": {"path": "One step, in the reactant's spin, in which a hydrogen moves from the ligand's β carbon to the centre, through a four-membered ring. No other mechanism was searched, and one may be faster.", "search": "It's the lowest found in 32 tries with the learned potential OrbMol-v2, refined in PBE0-D3(BJ). It was followed downhill to both sides in PBE0-D3(BJ) too.", "check_against_measurements": "This reaction counts as unchecked, as the check had too few cases like it. A check on 9 measured activation energies (of β-hydride elimination from alkyls of B, Al and Ga, and of the decay of SiH4, Si2H6 and GeH4) missed its marks, as only 5 gave a saddle in PBE0. With ωB97M-V added for such saddles, 9 of the same cases give one, and ωB97M-V is off by a mean of 10 kJ/mol (6.3%), and most on Si2H6, whose saddle lies under its products. Its changes between like molecules are 83% off, and too few are clear for a verdict.", "notes": ["In enthalpy the saddle lies below the separate products, so parting those takes more than this barrier."], "from_the_separate_reactants_to_the_saddle_without_tunnelling": {"enthalpy_at_298_K_kJ_per_mol": {"ωB97M-V": 130.4, "PBE0-D3(BJ)": 120.2, "r²SCAN-D4": 112.6, "ωB97M(2)": 135.5, "CCSD(T)": 135.3}, "agreement": "The 5 values agree on its sign. They span 23 kJ/mol, or 18% of ωB97M-V's.", "its_parts_kJ_per_mol": {"ωB97M-V electronic energy": 147.5, "spin–orbit shift": 0.0, "PBE0-D3(BJ) zero-point energy": -16.5, "heating to 298 K": -0.5}, "PBE0-D3(BJ)_entropy_at_298_K_J_per_mol_K": -6, "ωB97M-V_Gibbs_energy_at_1_bar_kJ_per_mol": {"298 K": 132, "500 K": 132, "700 K": 132}, "D3(BJ)_dispersion's_part_of_PBE0's_value_kJ_per_mol": -2.1}, "saddle_in_PBE0-D3(BJ)": {"imaginary_wavenumber_cm⁻¹": 315, "breaking": [{"bond": "C–H", "length_Å": 1.878, "order": 0.14}, {"bond": "Ge–O", "length_Å": 2.077, "order": 0.42}], "forming": [{"bond": "Ge–H", "length_Å": 1.652, "order": 0.72}], "moving_hydrogen's_intrinsic_charge_e": -0.12, "centre's_intrinsic_charge_e": 0.62, "atoms_Å": "Ge 0.000 0.000 0.000; C 3.167 -0.967 0.070; C 1.865 -1.655 -0.182; C 1.789 -2.674 -1.277; O 0.980 -1.679 0.731; H 2.994 -0.014 0.568; H 3.749 -1.606 0.745; H 3.737 -0.823 -0.846; H 1.091 -0.284 -1.207; H 2.248 -3.595 -0.900; H 0.752 -2.895 -1.522; H 2.335 -2.364 -2.166; C 1.578 1.103 3.102; C 0.684 1.746 2.058; C 0.799 3.257 2.060; O 1.030 1.270 0.768; H 1.485 0.017 3.069; H 2.622 1.365 2.912; H 1.315 1.445 4.105; H -0.360 1.478 2.288; H 0.136 3.693 1.311; H 0.538 3.667 3.038; H 1.823 3.551 1.822"}}, "rates": {"method": "Transition-state theory for this one path, with no tunnelling or recrossing. It's capped where the step or its reverse would outrun the collisions of hard spheres 5 Å across. It's the forward rate alone, in the high-pressure limit, so a small molecule at a reactor's pressure can be far slower, and a surface far faster. The rates aren't checked against measurements, and an error of 10 kJ/mol changes one 8-fold at 300 °C. The methods share their entropies, whose error can be tenfold too, and isn't in the spread.", "200 °C": {"log10_of_the_rate_per_s": {"ωB97M-V": -1.6, "PBE0-D3(BJ)": -0.5, "r²SCAN-D4": 0.3, "ωB97M(2)": -2.2, "CCSD(T)": -2.2}, "spread_across_methods_in_powers_of_ten": 2.5, "in_ωB97M-V": {"set_by": "the saddle", "ΔH_kJ_per_mol": 130, "log10_of_the_prefactor_of_exp(−ΔH/RT)_per_s": 12.8}}, "300 °C": {"log10_of_the_rate_per_s": {"ωB97M-V": 1.0, "PBE0-D3(BJ)": 2.0, "r²SCAN-D4": 2.6, "ωB97M(2)": 0.6, "CCSD(T)": 0.6}, "spread_across_methods_in_powers_of_ten": 2.1, "in_ωB97M-V": {"set_by": "the saddle", "ΔH_kJ_per_mol": 130, "log10_of_the_prefactor_of_exp(−ΔH/RT)_per_s": 12.9}}, "400 °C": {"log10_of_the_rate_per_s": {"ωB97M-V": 2.9, "PBE0-D3(BJ)": 3.7, "r²SCAN-D4": 4.3, "ωB97M(2)": 2.5, "CCSD(T)": 2.5}, "spread_across_methods_in_powers_of_ten": 1.8, "in_ωB97M-V": {"set_by": "the saddle", "ΔH_kJ_per_mol": 130, "log10_of_the_prefactor_of_exp(−ΔH/RT)_per_s": 13.0}}}, "species": [{"species": "Ge(OiPr)2", "name": "diisopropoxogermanium", "formula": "C6H14GeO2", "spin": "singlet", "spins_tried": ["singlet", "triplet"], "starts_relaxed": {"by the learned potential": 38, "by DFT, until clearly higher": 4}, "in_PBE0-D3(BJ)": {"bonds_to_the_centre": [{"ligand": "OiPr", "count": 1, "distances_Å": {"Ge–O": 1.793}, "bond_order": 0.9, "relaxed_force_constant_N_per_m": 332, "ligand's_intrinsic_charge_e": -0.42}, {"ligand": "OiPr", "count": 1, "distances_Å": {"Ge–O": 1.768}, "bond_order": 0.97, "relaxed_force_constant_N_per_m": 367, "ligand's_intrinsic_charge_e": -0.39}], "angles_degrees": {"O–Ge–O": [98]}, "centre's_charge_e": {"intrinsic": 0.81, "Bader": 1.26}, "dipole_moment_D": 1.49, "highest_filled_level_eV": -7.36, "orbital_gap_eV": 5.89, "zero_point_energy_kJ_per_mol": 515.2, "entropy_at_298_K_J_per_mol_K": 464, "strongest_harmonic_infrared_bands_[cm⁻¹,km/mol]": [[653, 111], [1002, 228], [1147, 157], [1159, 90], [3132, 135]], "atoms_Å": "Ge 0.000 0.000 0.000; C -0.065 -3.790 0.473; C -0.646 -2.696 -0.400; C -1.967 -3.100 -1.021; O -0.844 -1.534 0.387; H 0.889 -3.476 0.900; H -0.749 -4.014 1.294; H 0.098 -4.703 -0.103; H 0.069 -2.481 -1.211; H -2.700 -3.305 -0.237; H -2.358 -2.300 -1.652; H -1.853 -3.998 -1.633; C -1.304 1.417 3.560; C -1.567 0.568 2.336; C -2.990 0.708 1.833; O -0.656 0.977 1.320; H -0.271 1.305 3.892; H -1.478 2.471 3.334; H -1.964 1.125 4.380; H -1.384 -0.485 2.575; H -3.152 0.064 0.967; H -3.702 0.422 2.609; H -3.187 1.743 1.545"}}, {"species": "GeH(OiPr)", "name": "hydrido(isopropoxo)germanium", "formula": "C3H8GeO", "spin": "singlet", "spins_tried": ["singlet", "triplet"], "starts_relaxed": {"by the learned potential": 38, "by DFT, until clearly higher": 5}, "in_PBE0-D3(BJ)": {"bonds_to_the_centre": [{"ligand": "H", "count": 1, "distances_Å": {"Ge–H": 1.617}, "bond_order": 0.94, "relaxed_force_constant_N_per_m": 187, "ligand's_intrinsic_charge_e": -0.16}, {"ligand": "OiPr", "count": 1, "distances_Å": {"Ge–O": 1.769}, "bond_order": 1.04, "relaxed_force_constant_N_per_m": 380, "ligand's_intrinsic_charge_e": -0.35}], "angles_degrees": {"H–Ge–O": [95]}, "centre's_charge_e": {"intrinsic": 0.51, "Bader": 1.04}, "dipole_moment_D": 0.95, "highest_filled_level_eV": -6.85, "orbital_gap_eV": 4.69, "zero_point_energy_kJ_per_mol": 274.0, "entropy_at_298_K_J_per_mol_K": 350, "strongest_harmonic_infrared_bands_[cm⁻¹,km/mol]": [[659, 54], [1012, 122], [1154, 120], [1791, 407], [3132, 87]], "atoms_Å": "Ge 0.000 0.000 0.000; H -1.018 -1.214 -0.324; C -1.702 -0.490 3.428; C -2.025 -0.003 2.031; C -3.106 1.058 2.029; O -0.848 0.544 1.454; H -0.926 -1.256 3.400; H -1.344 0.339 4.042; H -2.589 -0.915 3.902; H -2.352 -0.854 1.418; H -3.323 1.385 1.012; H -4.026 0.669 2.470; H -2.783 1.925 2.608"}}, {"species": "Me2CO", "name": "acetone", "formula": "C3H6O", "smiles": "CC(C)=O", "spin": "singlet"}], "run_times": ["search over shapes, conformers and spins, with the learned potential OrbMol-v2, 3 runs (10 to 23 atoms): 17 to 121 s each on 4 vCPUs (AMD EPYC, Intel Xeon).", "PBE0-D3(BJ) relaxations and vibrations, in the DFT code (23 atoms): 241 s on 8 vCPUs (AMD EPYC).", "single points in four functionals, with PBE0's charges and bond orders, in the DFT code, 2 runs (23 atoms): 144 to 178 s each on 8 vCPUs (AMD EPYC).", "PBE0-D3(BJ) relaxations and vibrations, in the DFT code, 2 runs (10 to 13 atoms): 15 to 227 s each on 4 vCPUs (AMD EPYC).", "single points in four functionals, with PBE0's charges and bond orders, in the DFT code, 2 runs (10 to 13 atoms): 29 to 204 s each on 4 vCPUs (AMD EPYC).", "CCSD(T) in a triple-zeta basis, and MP2 in a quadruple-zeta one, in the DFT code, 2 runs (23 atoms): 461 to 596 s each on 32 vCPUs (AMD EPYC).", "CCSD(T) in a triple-zeta basis, and MP2 in a quadruple-zeta one, in the DFT code (13 atoms): 52 s on 16 vCPUs (AMD EPYC).", "CCSD(T) in a triple-zeta basis, and MP2 in a quadruple-zeta one, in the DFT code (10 atoms): 11 s on 8 vCPUs (AMD EPYC).", "search for the saddle point, with the learned potential OrbMol-v2 (23 atoms): 496 s on 4 vCPUs (AMD EPYC).", "PBE0-D3(BJ) saddle search and vibrations, in the DFT code (23 atoms): 681 s on 8 vCPUs (AMD EPYC)."]}